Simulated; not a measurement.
{"formula": "NaEu2Se3", "space_group": "Immm", "property": "band gap", "method": {"name": "HSE06, without phonons or spin–orbit coupling", "program": "dft", "known_error": "In our tests HSE06 and r²SCAN disagreed on which magnets are half-metals, as on Co₂MnSi and Co₂FeSi, and we have no test of one spin's gap against measurement."}, "notes": ["HSE06 exaggerates a metal's splitting of the spins, and can make a half-metal of one that really has no such gap, or no moments.", "The calculation keeps the crystal's symmetry, so it could miss a gap that needs orbitals or charges to order, or atoms to pair.", "The remaining notes are on the crystal's structure and ground state.", "r²SCAN can make the volume of a compound of divalent Eu 5% too small."], "caution": "The crystal's structure or ground state is in some doubt; see the notes after the results.", "values": {"band_gap_eV": 0.0, "gap_of_one_spin_eV": 3.03}, "structure": {"cell": {"a": 4.264, "b": 5.967, "c": 12.725}, "sites": [["Na", "2a", 0, 0, 0], ["Eu", "4i", 0, 0, 0.3355], ["Se", "2d", 0.5, 0, 0.5], ["Se", "4j", 0.5, 0, 0.174]], "relaxed_in": "r²SCAN+rVV10", "starting_structure": "a calculated one, made by putting other elements into a structure from the Materials Project or the Crystallography Open Database and relaxing it with the learned potential PET-OMat"}, "ground_state": {"method": "r²SCAN+rVV10", "program": "dft", "energy_above_hull_meV_per_atom": 0, "band_gap_eV": 0.0, "magnetic_order": "ferromagnetic"}, "notes_on_the_results": {"notes": ["It is a half-metal in HSE06: the minority spin has a gap of 3.03 eV, with the Fermi level about 0.9 eV above the gap's lower edge.", "In r²SCAN+rVV10 it is a half-metal too.", "The remaining notes are on the crystal's structure and ground state.", "r²SCAN puts europium's filled 4f states too high, which often closes a gap, and then makes its magnetic order unreliable. In that functional the crystal's electrons nearly fill whole bands, so the real one may well be a semiconductor.", "r²SCAN+rVV10 can choose the wrong magnetic order in a metal."]}, "run_times": {"this_property": ["HSE06 single point with band energies, 2 runs (6 atoms, 135 k-points, bands at 10 k-points, spin-polarised): 60 s to 2.8 min each on 16 vCPUs (Intel Xeon).", "PBEsol+U single point (6 atoms, 16 k-points, spin-polarised): 10 s on 4 vCPUs (Intel Xeon).", "PBEsol+U search for the lowest filling of the orbitals (6 atoms, 16 k-points, spin-polarised, light settings): 2.3 min on 4 vCPUs (Intel Xeon).", "PBEsol+U single point (6 atoms, 16 k-points, spin-polarised): 9 s on 4 vCPUs (Intel Xeon).", "Together these used 72 vCPU-minutes."]}}